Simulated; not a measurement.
{"formula": "MnAu8Zn2", "space_group": "C2/m", "property": "Bader charges", "method": {"name": "r²SCAN, with Bader's analysis of the density", "program": "our DFT code", "known_error": "In our tests on over 100 crystals, our DFT code's and VASP's mean charges of an element differed by 0.01 e in the median, and by about 0.3 e at most, in perchlorates, where our DFT code's match a calculation with all the electrons."}, "notes": ["Sites are numbered by element in the order of the structure's list, and are given only where an element's atoms differ by 0.05 e or more.", "A Bader charge is not an oxidation state: in a salt it's usually smaller, and in an alloy it also counts how the atoms share the space.", "Our own script averages the atoms' charges, and gives any maximum of the density on a bond between two like atoms of a non-metal or metalloid to those atoms.", "Electrons between the atoms, as in an electride, count as an atom's unless the density has a maximum there.", "The values leave out spin–orbit coupling.", "The remaining notes are on the crystal's structure and ground state.", "r²SCAN can give a metal moments that are too large, or that the real one lacks, and can choose the wrong order."], "structure": {"cell": {"a": 14.457, "b": 4.086, "c": 6.602, "beta": 109.47}, "sites": [["Mn", "2a", 0, 0, 0], ["Au", "4i", 0.1038, 0, 0.4569], ["Au", "4i", 0.1771, 0, 0.9205], ["Au", "4i", 0.3528, 0, 0.794], ["Au", "4i", 0.4595, 0, 0.2678], ["Zn", "4i", 0.2815, 0, 0.3458]], "relaxed_in": "r²SCAN", "starting_structure": "a calculated one from the Alexandria database"}, "values": {"mean_charges_e": {"Mn": 1.09, "Au": -0.31, "Zn": 0.68}, "charges_of_unlike_sites_e": {"Au1": -0.32, "Au2": -0.29, "Au3": -0.35, "Au4": -0.26}, "mean_basin_volumes_Å3": {"Mn": 11.1, "Au": 18.8, "Zn": 11.2}}, "ground_state": {"method": "r²SCAN", "program": "our DFT code", "energy_above_hull_meV_per_atom": 9, "magnetic_order": "ferromagnetic"}, "run_times": {"this_property": ["Our DFT code, r²SCAN single point with Bader charges (11 atoms, 576 k-points, spin-polarised): 81 s on 16 vCPUs (AMD EPYC)."]}}